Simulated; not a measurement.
{"formula": "TmN", "space_group": "Fm-3m", "property": "orbital make-up of the electronic states", "method": {"name": "r²SCAN, with Löwdin's projections of the states", "program": "our DFT code", "known_error": "In our tests on 61 crystals, our DFT code and VASP agreed within 0.05 eV on a centre and 1 point on a share nine times in ten, but another choice of orbitals often changes a share by 10 to 60% of itself, and typically moves a centre by 0.1 eV, or by 0.3 for an early metal's d and 0.7 for a metal's p."}, "notes": ["Our DFT code projects the states on free atoms' orbitals, made orthogonal by Löwdin's method, and our own script averages over energy, so counts and shares are approximate.", "A shell's centre is the mean energy of the middle 80% of its filled states, over all its element's atoms, and its marks are the means around their 10% and 90% points. Its count includes its share of the bonds, so a formally empty shell has one too.", "What a shell has below the lowest energy that is counted, as in the 2s bands of N, O and F, is left out, so its count can be short.", "Energies are from the valence-band top, and states are counted down to −12 eV. A shell may have gaps between its marks, so its centre is a mean and needn't be a level. Weight in a distant band can pull a mark far out, and the centre too.", "The shares of the highest filled and the lowest empty state are means over any states that are degenerate with them. Those within 0.3 eV can differ, since a flatter band nearby can outweigh that state.", "The rest of the states lies in shells that aren't named, such as most elements' outer s, or in no orbital, as between the atoms. Most metals' empty p shells aren't projected on, so their neighbours' counts and shares take in part of that weight.", "The d shell of Tm is wide enough to take in part of the neighbours' states, so its weight in the filled states can be too high.", "The remaining notes are on the crystal's structure and ground state.", "Tm is calculated as trivalent, with its 4f electrons held in the core, so their moment and levels are left out. Its PAW file is pslibrary's, regenerated with an added f projector that was set by agreement with VASP."], "values": {"filled_shells": {"Tm 5d": {"electrons_per_atom": 1.4, "centre_eV": -2.23, "lower_mark_eV": -3.7, "upper_mark_eV": -1.2}, "N 2p": {"electrons_per_atom": 4.2, "centre_eV": -2.01, "lower_mark_eV": -3.5, "upper_mark_eV": -0.9}}, "shares_within_0.3_eV_of_the_valence_band_top_percent": {"N 2p": 92, "Tm 5d": 5, "the rest": 3}, "shares_within_0.3_eV_of_the_conduction_band_bottom_percent": {"Tm 5d": 92, "N 2p": 8, "the rest": 1}, "shares_of_the_highest_filled_state_percent": {"N 2p": 97, "the rest": 3}, "shares_of_the_lowest_empty_state_percent": {"Tm 5d": 100}}, "structure": {"cell": {"a": 4.783}, "sites": [["Tm", "4a", 0, 0, 0], ["N", "4b", 0.5, 0.5, 0.5]], "relaxed_in": "r²SCAN", "starting_structure": "a measured one from the Crystallography Open Database"}, "ground_state": {"method": "r²SCAN", "program": "our DFT code", "energy_above_hull_meV_per_atom": 0, "magnetic_order_without_4f_moments": "none"}, "notes_on_the_results": {"notes": ["The remaining notes are on the crystal's structure and ground state.", "At its size, the gap in r²SCAN is typically 20 to 40% too narrow, by our tests, and can be under half the real one."]}, "run_times": {"this_property": ["Our DFT code, r²SCAN single point with density of states (2 atoms, 11×11×11 k-mesh, 20×20×20 k-mesh for the density of states): 2 s on 4 vCPUs (AMD EPYC)."]}}